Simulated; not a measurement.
{"title": "Cu dissolved in HfB₂", "series": ["Cu in conducting borides, oxides and phosphides, between the sites", "Cu in conducting borides, oxides and phosphides, on a metal's site", "Cu in conducting borides, oxides and phosphides, on a non-metal's site", "Guests in HfB₂, between the sites", "Guests in HfB₂, on the B site", "Guests in HfB₂, on the Hf site"], "method": "Plane-wave PAW DFT in our DFT code, in a neutral periodic cell of the ideal crystal, of fixed size, at 0 K, with no zero-point energy or spin–orbit coupling. The learned potential PET-OMat-S 1.0 proposed starting structures, and gives none of the values. r²SCAN relaxed them with quicker settings: a 2×2×2 k-mesh, a smearing of 0.2 eV, coarser grids, larger cores for a host's late metals, and plane waves that fade out around 390 eV. r²SCAN's energies are single points at those structures, on a 5×5×5 mesh (interpolated from a coarser one) with that cutoff at 450 eV and a search for lower electronic and magnetic states, and are extrapolated from a smearing of 0.1 eV to none. PBEsol, RPBE and optB86b-vdW gave single points on the coarse mesh, with spin only where r²SCAN has moments and with those structures stretched to each one's own lattice, and take r²SCAN's correction for the mesh.", "definitions": "A solution energy is that of putting one guest atom in the crystal, and is positive where that costs energy. The guest comes from face-centred cubic Cu. A removed host atom goes to a reservoir at either of two limits. Each is where the host meets that pure element (hexagonal close-packed Hf; α-rhombohedral B) or, if that comes first, where the other element's vacancies cost nothing. Each method has its own limits, which are named as in r²SCAN. These are outer bounds, which ignore antisites, the host's other compounds and any that the guest would form. A relaxation volume is by how much the defect would swell the crystal at a fixed shape (which the bulk modulus also assumes), from the cell's pressure. The strain energy is roughly what that swelling would take off the solution energy, and hasn't been taken off. A route's highest saddle includes the making of any vacancy, and so is its activation energy in equilibrium, along its easiest direction. Routes and sites that aren't listed aren't compared, and may be lower.", "known_errors": "These solution energies haven't been checked against measurements. Interstitials' barriers in compounds haven't been checked against measurements. In compounds, activation energies were on average 51% off the measured ones, and 9 of 10 were too high. That misses our mark for the values. In tests, a final mesh 1.6 times as dense moved 9 solution energies by 0.03 eV on average (0.9% of their size, and 0.06 eV at most). Cells of twice the size moved 15 solution energies by 0.05 eV on average (1.4% of their size, and 0.19 eV at most). VASP in our DFT code's place moved 9 solution energies by 0.01 eV on average (0.3% of their size, and 0.03 eV at most).", "doubts": ["Some of these results are doubtful; see the notes after them."], "host": {"name": "HfB₂", "structure": "AlB₂ type", "space_group": "P6/mmm (191)", "r²SCAN lattice constants, Å": [3.137, 3.137, 3.479], "r²SCAN bulk modulus, GPa": 258, "supercell": "192 sites, at least 12.55 Å from their images", "formation energy, eV per atom": {"r²SCAN": -1.07, "PBEsol": -1.08, "RPBE": -0.98, "optB86b-vdW": -1.04}, "r²SCAN mean Bader charges, e": {"Hf": 1.69, "B": -0.85}, "r²SCAN chemical potentials, in eV from the pure elements'": {"Hf-rich": {"Hf": 0.0, "B": -1.6}, "B-rich": {"Hf": -3.21, "B": 0.0}}}, "sites": {"on the Hf site": {"solution energy, eV": {"against pure Hf": {"r²SCAN": 4.82, "PBEsol": 4.96, "RPBE": 4.52, "optB86b-vdW": 4.78}, "Hf-rich": {"r²SCAN": 4.82, "PBEsol": 4.96, "RPBE": 4.52, "optB86b-vdW": 4.78}, "B-rich": {"r²SCAN": 1.61, "PBEsol": 1.73, "RPBE": 1.59, "optB86b-vdW": 1.66}}, "agreement": "r²SCAN, PBEsol, RPBE and optB86b-vdW put its value against pure Hf from 4.52 to 4.96 eV, a spread of 9% of r²SCAN's value.", "in r²SCAN": {"guest's nearest atoms' distances, Å": {"B": [2.25, 2.26, 2.27, 2.27, 2.52, 2.53, 2.54, 2.55, 2.78, 2.78, 2.79, 2.8], "Hf": [2.72, 2.92]}, "guest's Bader charge, e": 0.42, "guest's Bader volume, Å³": 10.3, "guest's moment, μB": 0.0, "relaxation volume, Å³": -1.4, "those distances in the perfect crystal, Å": {"B": [2.51, 2.51, 2.51, 2.51, 2.51, 2.51, 2.51, 2.51, 2.51, 2.51, 2.51, 2.51], "Hf": [3.14, 3.14, 3.14, 3.14, 3.14, 3.14]}, "guest's distance from the site, Å": 0.43, "largest move of a host atom, Å": 0.04, "strain energy of the fixed cell, eV": 0.0, "atoms around the guest (x y z from it, Å)": "B 1.34 -0.53 1.73; B -0.22 -1.43 1.73; B 1.34 -0.53 -1.75; B -0.22 -1.43 -1.75; B 1.33 1.27 1.73; B -1.78 -0.52 1.73; B 1.33 1.27 -1.74; B -1.78 -0.52 -1.74; Hf 1.35 -2.36 -0.01; B -0.23 2.17 1.72; B -1.78 1.27 1.72; B -0.23 2.17 -1.74; B -1.78 1.28 -1.74; Hf 2.90 0.37 -0.01; Hf -1.78 -2.33 -0.01; Hf 1.32 3.06 -0.01; Hf -3.32 0.38 -0.01"}}, "on the B site": {"solution energy, eV": {"against pure B": {"r²SCAN": 2.4, "PBEsol": 2.51, "RPBE": 2.46, "optB86b-vdW": 2.51}, "Hf-rich": {"r²SCAN": 0.79, "PBEsol": 0.89, "RPBE": 1.0, "optB86b-vdW": 0.95}, "B-rich": {"r²SCAN": 2.4, "PBEsol": 2.51, "RPBE": 2.46, "optB86b-vdW": 2.51}}, "agreement": "r²SCAN, PBEsol, RPBE and optB86b-vdW put its value against pure B from 2.40 to 2.51 eV, a spread of 5% of r²SCAN's value.", "in r²SCAN": {"guest's nearest atoms' distances, Å": {"B": [1.95, 1.95, 1.95]}, "guest's Bader charge, e": -0.89, "guest's Bader volume, Å³": 11.7, "guest's moment, μB": 0.0, "relaxation volume, Å³": 9.2, "those distances in the perfect crystal, Å": {"B": [1.81, 1.81, 1.81]}, "guest's distance from the site, Å": 0.0, "largest move of a host atom, Å": 0.14, "strain energy of the fixed cell, eV": 0.04, "atoms around the guest (x y z from it, Å)": "B 1.69 -0.98 0.00; B -1.69 -0.98 0.00; B 0.00 1.95 0.00; Hf 1.60 0.92 -1.77; Hf 0.00 -1.85 -1.77; Hf 1.60 0.92 1.77; Hf -1.60 0.92 -1.77; Hf 0.00 -1.85 1.77; Hf -1.60 0.92 1.77; B 1.57 2.75 0.00; B 3.17 -0.01 0.00; B -1.60 -2.74 0.00; B 1.60 -2.74 0.00; B -1.57 2.75 0.00; B -3.17 -0.01 0.00; B 0.00 0.00 -3.46; B 0.00 0.00 3.47"}}, "added, as an interstitial": {"solution energy, eV": {"r²SCAN": 7.31, "PBEsol": 7.4, "RPBE": 7.08, "optB86b-vdW": 7.22}, "agreement": "r²SCAN, PBEsol, RPBE and optB86b-vdW put it from 7.08 to 7.40 eV, a spread of 4% of r²SCAN's value.", "in r²SCAN": {"form": "The guest is on a site of B, 0.09 Å from its centre. Empty or shared site: B (1.7 Å from the guest). An atom of B (2.0 Å from the guest) lies off the sites, 1.43 Å from an atom of B. An atom of B (2.0 Å from the guest) lies off the sites, 1.43 Å from an atom of B.", "guest's nearest atoms' distances, Å": {"B": [1.98, 1.98, 1.98, 1.98]}, "guest's moment, μB": 0.0, "relaxation volume, Å³": 21.5, "atoms around the guest (x y z from it, Å)": "B 0.71 -1.84 0.00; B -1.69 1.03 0.00; B 1.69 1.03 0.00; B -0.71 -1.85 0.00; Hf 0.00 1.91 -1.77; Hf 0.00 1.91 1.77; Hf -1.68 -0.82 -1.82; Hf -1.68 -0.82 1.82; Hf 1.68 -0.82 1.82; Hf 1.68 -0.82 -1.82; B -3.20 0.10 0.00; B 3.21 0.10 0.00; B -1.59 2.80 0.00; B 1.59 2.80 0.00; B 1.93 -2.74 0.00; B -1.93 -2.74 0.00; B 0.00 0.08 -3.46; B 0.00 0.08 3.46", "strain energy of the fixed cell, eV": 0.2}}}, "compared": {"Hf-rich": {"lowest of these sites": {"r²SCAN": "B site", "PBEsol": "B site", "RPBE": "B site", "optB86b-vdW": "B site"}, "each route's highest saddle over the guest on its lowest site, eV": {"as an interstitial": {"r²SCAN": 9.19, "PBEsol": 8.95, "RPBE": 8.88, "optB86b-vdW": 8.86}, "by Hf vacancies": {"r²SCAN": 13.33, "PBEsol": 13.96, "RPBE": 12.31, "optB86b-vdW": 13.18}}, "lowest of these routes": {"r²SCAN": "as an interstitial", "PBEsol": "as an interstitial", "RPBE": "as an interstitial", "optB86b-vdW": "as an interstitial"}}, "B-rich": {"lowest of these sites": {"r²SCAN": "Hf site", "PBEsol": "Hf site", "RPBE": "Hf site", "optB86b-vdW": "Hf site"}, "each route's highest saddle over the guest on its lowest site, eV": {"as an interstitial": {"r²SCAN": 8.37, "PBEsol": 8.12, "RPBE": 8.28, "optB86b-vdW": 8.15}, "by Hf vacancies": {"r²SCAN": 6.1, "PBEsol": 6.66, "RPBE": 5.85, "optB86b-vdW": 6.22}}, "lowest of these routes": {"r²SCAN": "by Hf vacancies", "PBEsol": "by Hf vacancies", "RPBE": "by Hf vacancies", "optB86b-vdW": "by Hf vacancies"}}}, "notes_on_the_results": {"doubts": ["In r²SCAN the guest and a vacancy on the Hf sites still repel by 0.48 eV when 5.43 Å apart. If that comes from the cell's size, that site's solution, binding and activation energies are off by up to as much.", "The route as an interstitial has doubts, which its own record lists.", "The route by Hf vacancies has doubts, which its own record lists."]}, "run_times": ["r²SCAN relaxation of the perfect supercell, in our DFT code (192 atoms): 156 s on 16 vCPUs (AMD EPYC).", "r²SCAN single points at the full cutoff, on the fine mesh with a search for lower electronic states, and on the coarse mesh, in our DFT code, 7 runs (192 to 193 atoms): 758 to 1,682 s each on 32 vCPUs (AMD EPYC, Intel Xeon).", "single points in PBEsol, RPBE, optB86b-vdW, in our DFT code, 4 runs (192 to 193 atoms): 279 to 1,914 s each on 8 vCPUs (AMD EPYC).", "relaxations of a reference crystal or molecule in each functional, in our DFT code, 8 runs (1 to 36 atoms): 7 to 37 s each on 8 vCPUs (AMD EPYC).", "a search for single sites' forms with the learned potential PET-OMat-S 1.0, which only proposes structures, 2 runs (192 atoms): 189 to 224 s each on 4 vCPUs (AMD EPYC).", "r²SCAN relaxations of one site, in our DFT code, 2 runs (192 atoms): 203 to 242 s each on 8 vCPUs (AMD EPYC).", "a search for forms and paths with the learned potential PET-OMat-S 1.0, which only proposes structures (193 atoms): 2,033 s on 8 vCPUs (Intel Xeon).", "a stretch of the search for the lowest path, which is many r²SCAN relaxations and elastic bands, in our DFT code, 8 runs (193 atoms): 5 to 4,192 s each on 16 vCPUs (AMD EPYC, Intel Xeon).", "single points in HSE06, in our DFT code (193 atoms): 100 s on one H200."]}